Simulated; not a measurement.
{"formula": "Mg6AgGa5", "space_group": "Cmmm", "property": "relaxed structure and formation energy", "method": {"name": "r²SCAN", "program": "dft", "known_error": "On alloys and other crystals with few anions or none in our tests, it missed measured formation enthalpies by 0.05 eV per atom and volumes by 1.5% on average. Its competing phases and elements may have used any of our builds. Put on one zero, their energies agreed within 0.13 meV per atom in nine of ten, but about one magnetic run in fifty ended in another state."}, "notes": ["A learned potential took the relaxation's first steps, and DFT finished it. No distortion of lower symmetry was looked for, except any that an order of spins or orbitals brings, so the crystal may be unstable against one.", "The hull is built from a list of measured and predicted phases of these elements, in the same method. Most of those were relaxed by a learned potential and then loosely by DFT, which in a few left the potential's cell as it was.", "In our tests the cohesive energies of 22 transition metals missed by 0.4 eV per atom on average, and a compound carries its elements' errors in proportion.", "The states at the Fermi level are averaged over about 0.1 eV.", "A label such as Mg1 counts that element's sites, in the structure's order.", "The formation energy is relative to hcp Mg, fcc Ag and α-Ga.", "Our list of phases has no other structure of this formula, so none was compared."], "structure": {"cell": {"a": 4.263, "b": 12.824, "c": 8.061}, "sites": [["Mg", "4k", 0, 0, 0.2511], ["Mg", "8n", 0, 0.3328, 0.2449], ["Ag", "2b", 0.5, 0, 0], ["Ga", "2c", 0.5, 0, 0.5], ["Ga", "4i", 0, 0.1632, 0], ["Ga", "4j", 0, 0.1695, 0.5]], "relaxed_in": "r²SCAN", "before_relaxation": {"source": "a calculated one from the Alexandria database", "space_group": "P2/m", "cell": {"a": 4.351, "b": 8.052, "c": 6.857, "beta": 107.78}, "sites": [["Mg", "2i", 0, 0.2521, 0], ["Mg", "4o", 0.333, 0.2432, 0.6652], ["Ag", "1d", 0.5, 0, 0], ["Ga", "1e", 0.5, 0.5, 0], ["Ga", "2m", 0.1555, 0, 0.3181], ["Ga", "2n", 0.17, 0.5, 0.3402]]}}, "values": {"formation_energy_eV_per_atom": -0.131, "energy_above_hull_meV_per_atom": 49, "cohesive_energy_eV_per_atom": 2.41, "band_gap_eV": 0.0, "states_at_fermi_level_per_eV_per_atom": 0.31, "unenhanced_sommerfeld_coefficient_mJ_per_K2_per_mol_of_atoms": 0.73, "density_g_per_cm3": 4.54, "volume_Å3_per_atom": 18.36, "magnetic_order": "none", "dimensions_of_bonding": 3, "is_polar": false, "nearest_neighbours_Å": {"Mg–Ag": 2.91, "Mg–Ga": 2.91}, "neighbours": {"Mg1": "6 Ga (2 at 2.91, 2 at 2.93 and 2 at 2.96 Å), 2 Ag at 2.94 Å and 4 Mg at 3.02 Å [cuboctahedron]", "Mg2": "7 Ga at 2.91 to 2.97 Å, 1 Ag at 2.91 Å and 4 Mg (2 at 3.01 and 2 at 3.02 Å) [cuboctahedron]", "Ag": "8 Mg (4 at 2.91 and 4 at 2.94 Å) and 4 Ga at 2.99 Å [cuboctahedron]", "Ga1": "8 Mg (4 at 2.93 and 4 at 2.97 Å) and 4 Ga at 3.04 Å [cuboctahedron]", "Ga2": "8 Mg (6 at 2.91 and 2 at 2.94 Å), 2 Ag at 2.99 Å and 2 Ga at 3.08 Å [cuboctahedron]", "Ga3": "8 Mg (2 at 2.93 and 6 at 2.96 Å) and 4 Ga (2 at 2.97 and 2 at 3.04 Å) [cuboctahedron]"}, "lowest_mixture_of_other_formulas": [{"formula": "MgGa", "space_group": "Cmcm", "share_of_atoms": 0.833, "formation_energy_eV_per_atom": -0.173, "structure_is_by_analogy": true}, {"formula": "MgAg", "space_group": "Pm-3m", "share_of_atoms": 0.167, "formation_energy_eV_per_atom": -0.211, "structure_is_from": "the Materials Project"}], "energy_above_that_mixture_meV_per_atom": 49}, "notes_on_the_results": {"notes": ["The crystal's relaxation began in space group P2/m with 12 atoms in the primitive cell, and ended within 0.03 Å of the higher symmetry of space group Cmmm.", "No moments survive from a start with parallel spins."]}, "run_times": {"relaxation_and_ground_state": ["The learned potential PET-MAD, first guess at the structure, which DFT may not use (12 atoms): 12 s on 4 vCPUs (Intel Xeon).", "r²SCAN single point, 4 runs (12 atoms): from 12 s (144 k-points, light settings) to 25 s (384 k-points) on 4 vCPUs (AMD EPYC), summing to 75 s.", "r²SCAN relaxation, 2 runs (12 atoms): 23 s (162 k-points, 10 steps) and 23 s (384 k-points, 9 steps) on 16 vCPUs (AMD EPYC).", "r²SCAN single point with band energies (12 atoms, 216 k-points, bands at 187 k-points): 14 s on 16 vCPUs (AMD EPYC).", "Together these used 22 vCPU-minutes."]}}